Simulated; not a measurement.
{"formula": "Mg2Cd3TeS4", "space_group": "I-4m2", "property": "refractive index and optical absorption", "method": {"name": "r²SCAN+rVV10 by independent particles, moved to HSE06's gap, without excitons, local fields, phonons or spin–orbit coupling", "program": "dft", "known_error": "In our tests on 54 crystals with direct gaps over 1.2 eV, it missed the refractive index measured below the gap by 3% on average, while Abbe numbers were about a quarter too high, and absorption near the edge was often only half the measured."}, "notes": ["If p, d or f levels of Te form a band edge, spin–orbit coupling mixes them, which can shrink the spread between polarisations.", "The onsets share the error of HSE06's gap. In our tests on 150 semiconductors to which it gave 1 to 4 eV, HSE06 missed the measured gap by 0.3 eV on average, and was up to about 1 eV too narrow in ionic ones.", "The remaining notes are on the crystal's structure and ground state.", "The gap in r²SCAN+rVV10 is typically 20 to 30% too narrow, by our tests."], "caution": "Some of these results are doubtful; see the notes after them.", "structure": {"cell": {"a": 4.211, "c": 28.911}, "sites": [["Mg", "4e", 0, 0, 0.4066], ["Cd", "2a", 0, 0, 0], ["Cd", "4e", 0, 0, 0.1875], ["Te", "2c", 0, 0.5, 0.25], ["S", "4f", 0, 0.5, 0.0495], ["S", "4f", 0, 0.5, 0.6375]], "relaxed_in": "r²SCAN+rVV10", "starting_structure": "a calculated one, made by putting other elements into a structure from the Materials Project or the Crystallography Open Database and relaxing it with the learned potential PET-OMat"}, "values": {"refractive_index_at_long_wavelengths": 2.28, "electronic_permittivity": 5.21, "refractive_index_at_589_nm": 2.46, "refractive_index_at_589_nm_by_polarisation": {"across c": 2.46, "along c": 2.44}, "birefringence_at_long_wavelengths": 0.019, "birefringence_at_589_nm": 0.019, "abbe_number": null, "onset_of_direct_absorption_at_1_per_μm_eV": 2.02, "onset_above_band_gap_eV": 0.25, "onset_of_direct_absorption_at_10_per_μm_eV": 3.62, "direct_absorption_at_589_nm_per_μm": 1.3, "efficiency_of_an_ideal_solar_cell_0.5_μm_thick_by_direct_absorption_percent": 17.8}, "ground_state": {"method": "r²SCAN+rVV10", "program": "dft", "energy_above_hull_meV_per_atom": 51, "magnetic_order": "none"}, "notes_on_the_results": {"notes": ["Every transition is moved up by 0.45 eV, which makes the least direct gap 1.91 eV, as in HSE06. The band gap in HSE06 is 1.77 eV, and without phonons nothing is absorbed between the two.", "The transition across r²SCAN+rVV10's least direct gap, at Γ, is allowed: its Kane energy 2|p|²/m is 2.23 eV, as a mean over polarisations (3.3 across c and 0.00 along c). That is summed over the 2 transitions within about 0.03 eV of the lowest.", "Some polarisation reaches 1 per μm at 1.96 eV, and at 2.77 eV all of them do, a spread of 0.81 eV. By axis, it is first reached at 1.96 eV across c and 2.77 eV along c.", "Up to 9 eV, the mean ε₂, smoothed, has peaks of 8.2 at 6.1 eV and 7.3 at 7.0 eV.", "Light of 589 nm lies above the direct gap, so the index there is the real part of a complex one, which we haven't tested and which can change fast with the wavelength. The mean index rises by 0.0602 from 656 to 486 nm, for an Abbe number of 24.2, which doesn't count, since the crystal absorbs at or near those wavelengths.", "Sunlight (AM1.5G) offers 20.4 mA/cm² above the band gap of 1.77 eV, of which a film 500 nm thick on a mirror, with no reflection at its front, absorbs 13.3 by direct transitions. With only the radiative loss of a perfect absorber with that gap, a film's efficiency would be 17.8%.", "Spin–orbit coupling, which is left out, narrows the least direct gap by 0.23 eV, and may move the onsets by as much. The absorption at 589 nm could then be much stronger."]}, "run_times": {"this_property": ["HSE06 single point with band energies (10 atoms, 81 k-points, bands at 1 k-point): 57 s on 16 vCPUs (AMD EPYC).", "r²SCAN+rVV10 single point with independent-particle optics, 2 runs (10 atoms, 81 k-points): 25 s (1 k-point for the optics, 16 empty bands) and 1.8 min (47 empty bands) on 4 vCPUs (AMD EPYC).", "Together these used 24 vCPU-minutes."]}}